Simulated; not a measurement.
{"formula": "FrCo(SO4)2", "space_group": "P-1", "property": "band gap", "method": {"name": "HSE06, without phonons or spin–orbit coupling, but for the values that name the coupling", "program": "dft", "known_error": "In our tests on 44 magnetic insulators of 3d metals, HSE06 missed the measured gap, mostly an edge of absorption, by 0.7 eV on average, and was usually too wide."}, "notes": ["Whether the gap is direct is judged in the zone of the magnetic cell, which is twice as large as the crystal's primitive cell and folds its bands.", "Excitations within a partly filled d shell can absorb light far below this gap.", "That is with the moments along c, and is only an estimate, since a magnet's band edges may be other states in the two methods.", "The remaining notes are on the crystal's structure and ground state.", "Nearly all the compounds of Fr from which the hull is built are copies of like elements' compounds, so a missing competing phase is likelier than usual.", "r²SCAN+U can choose the wrong magnetic order, or give one to a crystal that really has none.", "With a U, an order of the d orbitals can distort a crystal far more than it really does."], "values": {"band_gap_eV": 2.7, "gap_type": "direct", "least_direct_gap_eV": 2.7, "band_gap_with_spin_orbit_eV": 2.68, "sizes_of_the_largest_moments_within_atomic_spheres_μB": {"Co": 3.14, "O": 0.1}}, "structure": {"cell": {"a": 4.838, "b": 4.863, "c": 9.103, "alpha": 89.06, "beta": 88.93, "gamma": 60.9}, "sites": [["Fr", "1a", 0, 0, 0], ["Co", "1b", 0, 0, 0.5], ["S", "2i", 0.3292, 0.3411, 0.3172], ["O", "2i", 0.0638, 0.6438, 0.3689], ["O", "2i", 0.2804, 0.076, 0.3746], ["O", "2i", 0.3313, 0.3339, 0.1574], ["O", "2i", 0.3661, 0.7029, 0.629]], "relaxed_in": "r²SCAN+U (U = 2.3 eV on Co)", "starting_structure": "a guess, made by putting other elements into another crystal's structure, with its cell estimated from like compounds, by learned potentials and a fit to DFT's volumes"}, "ground_state": {"method": "r²SCAN+U", "program": "dft", "energy_above_hull_meV_per_atom": 5, "band_gap_eV": 1.43, "band_gap_with_spin_orbit_eV": 1.41, "magnetic_order": "antiferromagnetic", "kind_of_order_is_decided_in_this_method": false}, "notes_on_the_results": {"notes": ["The gap with spin–orbit coupling is HSE06's, less the 0.02 eV that the coupling takes from the gap in r²SCAN+U on this structure.", "The remaining notes are on the crystal's structure and ground state.", "The crystal's relaxation began in space group P-3 with 12 atoms in the primitive cell, and didn't keep that symmetry."]}, "run_times": {"this_property": ["HSE06 single point with band energies (24 atoms, 16 k-points, bands at 7 k-points, spin-polarised): 58 s on 32 vCPUs (Intel Xeon)."]}}